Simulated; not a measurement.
{"formula": "CuMgO2", "space_group": "Cmmm", "property": "electric field gradients and quadrupole couplings", "method": {"name": "r²SCAN+U (U = 3 eV on Cu)", "program": "dft", "known_error": "In our tests on 74 crystals, none a known magnet or with a U, 83 quadrupole couplings lay typically 10% from the measured ones, but small ones can be far off, and in four salts with nearly degenerate d orbitals Fe's Mössbauer splittings were mostly 1.6 to 3 times too large."}, "notes": ["The gradients are for atoms at rest. Vzz is the tensor's principal value of largest size. A coupling is the size of eQVzz/h, for the isotope's tabulated quadrupole moment Q (Stone, IAEA, INDC(NDS)-0833, 2021). A site's number counts its element's sites in the structure's order.", "The gradients are those of the magnetic state, whose order, uneven filling of the orbitals or slight distortion can give a site a gradient or an asymmetry that the structure's symmetry forbids. Where it makes a site's atoms differ, the largest is given. An NQR line leaves out the hyperfine field of that order, which would split it.", "The remaining notes are on the crystal's structure and ground state.", "r²SCAN+U can choose the wrong magnetic order, or give one to a crystal that really has none."], "caution": "Some of these results are doubtful; see the notes after them.", "values": {"sites": {"Cu1": {"Vzz_1e21_V_per_m2": -7.82, "asymmetry": 0.69, "Vzz_axis": "along b (towards a neighbouring O)", "isotope": "63Cu", "quadrupole_coupling_size_MHz": 41.6, "highest_NQR_line_MHz": 22.4}, "Cu2": {"Vzz_1e21_V_per_m2": -8.65, "asymmetry": 0.58, "Vzz_axis": "along a", "isotope": "63Cu", "quadrupole_coupling_size_MHz": 46.0, "highest_NQR_line_MHz": 24.3}, "Mg": {"Vzz_1e21_V_per_m2": -1.47, "asymmetry": 0.34, "isotope": "25Mg", "quadrupole_coupling_size_MHz": 7.07, "highest_NQR_line_MHz": 2.08}, "O1": {"Vzz_1e21_V_per_m2": 6.05, "asymmetry": 0.45, "isotope": "17O", "quadrupole_coupling_size_MHz": 3.74, "highest_NQR_line_MHz": 1.08}, "O2": {"Vzz_1e21_V_per_m2": -8.77, "asymmetry": 0.86, "isotope": "17O", "quadrupole_coupling_size_MHz": 5.43, "highest_NQR_line_MHz": 1.47}}}, "structure": {"cell": {"a": 5.464, "b": 10.672, "c": 2.864}, "sites": [["Cu", "2a", 0, 0, 0], ["Cu", "2b", 0.5, 0, 0], ["Mg", "4f", 0.25, 0.25, 0.5], ["O", "4i", 0, 0.1748, 0], ["O", "4j", 0, 0.3886, 0.5]], "relaxed_in": "r²SCAN+U (U = 3 eV on Cu)", "starting_structure": "a calculated one from the Alexandria database"}, "ground_state": {"method": "r²SCAN+U", "program": "dft", "energy_above_hull_meV_per_atom": 156, "magnetic_order": "antiferromagnetic"}, "notes_on_the_results": {"notes": ["By Löwdin's projections, Cu1's d orbitals hold 9.61 electrons, and dxy + dx²−y² − (dxz + dyz)/2 − dz² is +0.35, with z along the axis of Vzz; Cu2's d orbitals hold 9.24 electrons, and dxy + dx²−y² − (dxz + dyz)/2 − dz² is −0.62, with z along the axis of Vzz. These counts move charge from anions to cations, so they compare only between sites with like neighbours, and to about 0.03 electron. A positive imbalance makes Vzz more positive, but uneven p orbitals, which aren't counted, often outweigh it.", "At Mg, O1 and O2, a coarser mesh of k-points may change the gradient by up to a quarter, or by 0.04 × 10²¹ V/m² where it is small.", "Where the asymmetry is near 1, Vzz's sign and axis say little.", "The remaining notes are on the crystal's structure and ground state.", "Another structure of this formula, one from the Materials Project in space group Cmme, lies 127 meV per atom below the crystal.", "The electrons with a U may settle in several states, and this is the lowest that a search found in this cell.", "The crystal comes out as a metal with its U, which suits insulators: a U favours moments, and an order of charges or orbitals that would open a gap can be missed."]}, "run_times": {"this_property": ["r²SCAN+U single point with electric field gradients, 2 runs (16 atoms, spin-polarised): 23 s (546 k-points) and 46 s (1,056 k-points) on 16 vCPUs (AMD EPYC).", "r²SCAN+U single point (16 atoms, 576 k-points, spin-polarised): 41 s on 16 vCPUs (AMD EPYC).", "Together these used 29 vCPU-minutes."]}}